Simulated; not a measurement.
{"material": "amorphous SiO₂/largely crystalline HfO₂ with an oxide layer of 75% Eu and 25% Ga", "family": "dipole layers between amorphous silica and largely crystalline hafnia", "design": {"dopant": "Ga", "codopant": "Eu", "share": 75}, "added_cations_1e14_per_cm2": {"Eu": 5.44, "Ga": 1.81}, "method": "Learned potentials made this structure. NEP89 quenched the two films, and PET-MAD relaxed them, and then, with every mass set to 25 u, melted the middle of the stack at 5000 K, held it at 3200 K for 4.5 ps, cooled it to 1400 K in 9 ps and then to 100 K, and relaxed it. r²SCAN in VASP at 420 eV (PAW, Γ point, dipole correction) then relaxed it for up to 12 steps, towards 0.12 eV/Å. Atoms tagged 0 stayed where the potentials put them, and those tagged 2 moved as one body. A threshold shift is the vacuum step of a blank, which is the same stack with a layer of HfO₂, less this stack's. The learned potential is poor for open 4f shells, so it melted Y in place of Eu, and only the DFT relaxation tells the two apart. There Eu is trivalent, with its 4f electrons held in the core, so their levels are left out of the gap. Our DFT code has no PAW file of Eu, Gd or Yb with 4f in the core, so VASP calculated these cells. The undoped ones are our DFT code's.", "check_against_measurements": "This method missed its check: for six elements, differences between mean shifts were 0.32 V off, where 0.25 was allowed and predicting no change gives 0.44. That supports a large change's direction, and not its size. The other quantities are unchecked. No measured shift was compared for Eu. No measured shift was compared for Ga.", "limits": "There is no silicon channel, gate metal or fixed charge, and the layer was put at the interface by hand. The potentials have no explicit long-range electrostatics. PET-MAD's energies favour large dipoles more than r²SCAN's do, so it probably exaggerates differences between layers. The slab's free faces can set its gap. The melt's height is fixed by an assumed volume for each oxide, which the added thickness mostly repeats.", "note": "This is one small glass. Its step scatters from glass to glass by 0.6 to 1.2 V, depending on the layer, so only the mean of many is a prediction. A state's shares are of its weight inside VASP's PAW spheres, and another division would give other shares.", "zero_of_the_shifts": "The blank only adds HfO₂ to HfO₂, which should shift nothing, yet its vacuum step lies 0.26 ± 0.05 V from that of the stack with no layer, for an unknown cause. So the zero of these shifts is unsure by about that much, and those from the blank were mostly more negative than the measured ones.", "threshold_shift_of_all_cells_V": {"mean": -0.338, "standard_error": 0.074, "cells": 128, "mean_from_the_stack_with_no_layer": -0.073}, "r2SCAN": {"vacuum_step_hafnia_less_silica_eV": -1.309, "slab_gap_eV": 3.744, "highest_filled_state_shares": {"Si": 0.0, "O": 0.82, "Hf": 0.02, "Eu": 0.14, "Ga": 0.02}, "lowest_empty_state_shares": {"Si": 0.0, "O": 0.14, "Hf": 0.85, "Eu": 0.0, "Ga": 0.0}, "threshold_shift_V": -0.095, "largest_force_left_eV_per_angstrom": 0.474, "dopants": {"Eu": {"effective_coordination_number": 4.59, "oxygen_bond_angstrom": 2.27, "share_of_its_oxygens_on_Si": 0.4, "share_of_its_oxygens_on_Hf": 0.6}, "Ga": {"effective_coordination_number": 4.34, "oxygen_bond_angstrom": 1.9, "share_of_its_oxygens_on_Si": 0.22, "share_of_its_oxygens_on_Hf": 0.56}}, "Si_O_Si_bridges": 41, "oxygens_on_one_Si": 14, "O_O_bonds": 0}, "structure_from_the_learned_potentials": {"cell_angstrom": [10.5, 10.5, 29.0], "elements": "Si O Si O O Si Si O Si O O O O Si O Si O O O O Si O Si O O Si Si Si O O O O Si O O Si O O O Si O O O Si O Si O O O O O O O Si Si O O O O O O O Si Si Si O Si O O Si O O O Hf O O O Hf Hf O Hf O O O O O O O O O O Hf O O O Hf O O O Hf O O O O O Hf O O O Hf O Hf O Hf Hf O Hf O O O O O Hf Hf O Hf Hf O O O Hf O Hf Hf O O Hf O O O Hf O Hf Hf O O O O Eu Ga O Eu O Eu O O Eu O Eu Eu O Ga O O", "tags": "00001100011011111111101000011110101011010100110101001100111000000000110012211121221212212221111111212211222122122122121112221111221221122122211111111111111111111111", "positions_angstrom": [[4.75, 7.036, 8.556], [2.42, 5.132, 5.81], [0.911, 1.338, 6.075], [9.968, 1.146, 5.306], [0.386, 8.356, 15.964], [7.219, 5.561, 9.202], [4.015, 5.354, 6.188], [6.361, 6.863, 8.766], [9.177, 10.267, 5.739], [10.153, 7.57, 9.673], [1.812, 1.542, 15.588], [8.077, 5.046, 7.909], [1.31, 4.348, 15.932], [4.134, 0.662, 10.92], [8.08, 0.475, 12.187], [0.972, 7.327, 12.607], [2.65, 4.316, 10.392], [7.124, 2.792, 11.85], [4.521, 0.783, 9.333], [1.889, 8.89, 9.502], [1.658, 4.819, 9.245], [4.184, 5.686, 7.797], [2.977, 8.358, 10.605], [8.884, 2.545, 8.021], [4.571, 6.675, 5.4], [6.017, 2.934, 6.163], [1.333, 4.062, 6.404], [6.978, 1.265, 11.31], [10.163, 6.399, 12.026], [6.972, 5.179, 12.718], [3.466, 9.731, 11.26], [9.097, 10.41, 7.379], [5.938, 3.182, 16.438], [2.568, 8.235, 5.419], [4.698, 3.904, 11.993], [8.727, 3.839, 7.048], [5.796, 2.118, 15.186], [7.039, 1.177, 9.686], [7.56, 3.459, 5.958], [9.83, 6.168, 10.429], [10.188, 4.301, 6.41], [3.132, 1.869, 11.282], [1.618, 2.688, 5.569], [0.97, 7.788, 8.772], [1.812, 6.385, 8.807], [9.488, 9.162, 16.172], [4.386, 8.223, 7.496], [5.51, 0.746, 11.773], [6.209, 0.022, 7.415], [9.861, 0.77, 9.788], [0.701, 8.116, 7.237], [10.209, 9.089, 5.218], [0.125, 4.874, 9.87], [3.172, 3.458, 11.686], [6.171, 10.5, 5.785], [0.667, 1.459, 7.675], [8.266, 6.004, 10.35], [6.298, 4.539, 10.061], [4.173, 7.476, 9.984], [5.818, 1.536, 5.323], [7.659, 10.104, 5.209], [1.819, 3.884, 7.925], [4.148, 8.184, 5.873], [5.887, 1.155, 8.524], [1.2, 8.951, 5.933], [4.926, 4.071, 5.77], [9.696, 1.158, 8.265], [5.078, 9.391, 5.283], [8.577, 1.8, 16.382], [6.258, 4.186, 11.682], [1.77, 10.483, 5.945], [5.759, 2.565, 7.734], [2.228, 7.306, 11.591], [4.235, 2.5, 23.367], [0.235, 9.504, 21.779], [6.588, 6.614, 17.787], [4.606, 4.002, 16.699], [2.767, 7.619, 18.329], [6.901, 7.75, 22.264], [1.262, 6.131, 18.01], [4.237, 5.999, 23.366], [3.092, 0.751, 23.789], [6.846, 0.881, 20.11], [5.534, 7.749, 23.736], [9.633, 10.019, 17.576], [0.237, 6.002, 21.778], [5.485, 9.503, 21.78], [2.909, 7.186, 16.415], [0.282, 4.25, 23.733], [8.011, 2.5, 21.975], [8.013, 6.001, 21.973], [0.259, 2.353, 19.66], [6.603, 7.76, 20.225], [9.588, 3.443, 14.507], [3.766, 5.893, 19.026], [5.665, 6.095, 19.499], [6.345, 4.264, 20.045], [1.824, 9.493, 18.236], [8.341, 4.25, 23.786], [0.102, 6.051, 19.635], [5.482, 2.502, 21.78], [3.093, 7.751, 23.788], [3.496, 10.284, 14.104], [1.42, 7.706, 20.101], [0.232, 2.499, 21.776], [9.486, 2.499, 23.363], [3.09, 4.251, 23.791], [1.409, 2.303, 18.064], [5.532, 4.249, 23.736], [9.489, 9.499, 23.367], [9.494, 0.633, 19.767], [9.486, 5.999, 23.364], [0.285, 0.751, 23.735], [1.063, 6.387, 15.883], [1.65, 4.251, 22.263], [2.763, 9.501, 21.976], [9.109, 3.82, 16.691], [5.485, 6.0, 21.779], [6.305, 10.021, 15.059], [1.506, 0.705, 20.127], [9.181, 5.318, 18.341], [8.343, 0.752, 23.791], [4.237, 9.501, 23.365], [6.9, 0.75, 22.265], [9.499, 5.793, 15.811], [0.168, 9.493, 19.476], [5.753, 9.592, 19.687], [2.247, 3.678, 12.97], [2.76, 2.501, 21.978], [2.764, 5.999, 21.976], [2.866, 0.84, 18.319], [5.533, 0.752, 23.738], [1.649, 0.75, 22.261], [1.107, 2.862, 14.388], [9.157, 2.844, 18.556], [8.012, 9.501, 21.982], [1.652, 7.75, 22.262], [4.318, 0.484, 19.712], [8.343, 7.748, 23.79], [0.284, 7.752, 23.734], [6.899, 4.25, 22.262], [9.478, 7.783, 19.138], [8.185, 0.984, 18.206], [5.46, 2.41, 19.669], [9.367, 10.096, 14.879], [4.614, 8.374, 18.547], [3.699, 2.732, 18.96], [7.252, 4.146, 16.119], [8.8, 5.307, 13.796], [4.694, 0.536, 15.176], [0.545, 8.858, 12.78], [2.73, 4.215, 17.735], [6.376, 2.311, 17.83], [10.182, 0.094, 11.72], [0.578, 1.253, 13.22], [1.07, 4.255, 20.065], [1.485, 10.156, 14.611], [4.129, 0.2, 16.914], [7.783, 1.026, 14.484], [5.91, 8.591, 16.617], [6.878, 9.866, 18.038], [8.406, 6.902, 17.757], [8.221, 8.138, 16.355], [1.246, 6.494, 13.925]]}, "structure_after_r2SCAN": {"cell_angstrom": [10.5, 10.5, 29.0], "elements": "Si O Si O O Si Si O Si O O O O Si O Si O O O O Si O Si O O Si Si Si O O O O Si O O Si O O O Si O O O Si O Si O O O O O O O Si Si O O O O O O O Si Si Si O Si O O Si O O O Hf O O O Hf Hf O Hf O O O O O O O O O O Hf O O O Hf O O O Hf O O O O O Hf O O O Hf O Hf O Hf Hf O Hf O O O O O Hf Hf O Hf Hf O O O Hf O Hf Hf O O Hf O O O Hf O Hf Hf O O O O Eu Ga O Eu O Eu O O Eu O Eu Eu O Ga O O", "tags": "00001100011011111111101000011110101011010100110101001100111000000000110012211121221212212221111111212211222122122122121112221111221221122122211111111111111111111111", "positions_angstrom": [[4.75, 7.036, 8.556], [2.42, 5.132, 5.81], [0.911, 1.338, 6.075], [9.968, 1.146, 5.306], [0.31, 8.652, 15.925], [7.227, 5.562, 9.205], [4.015, 5.354, 6.188], [6.361, 6.863, 8.766], [9.177, 10.267, 5.739], [10.132, 7.559, 9.631], [1.867, 2.06, 15.5], [8.077, 5.046, 7.909], [0.871, 4.601, 16.073], [4.106, 0.686, 10.925], [8.073, 0.531, 12.156], [0.969, 7.406, 12.664], [2.706, 4.322, 10.324], [7.131, 2.844, 11.876], [4.517, 0.79, 9.337], [1.887, 8.884, 9.516], [1.657, 4.831, 9.239], [4.184, 5.686, 7.797], [2.978, 8.358, 10.621], [8.884, 2.545, 8.021], [4.571, 6.675, 5.4], [6.017, 2.934, 6.163], [1.333, 4.062, 6.404], [6.968, 1.315, 11.294], [10.125, 6.566, 12.055], [6.756, 5.281, 12.683], [3.494, 9.726, 11.264], [9.097, 10.41, 7.379], [6.027, 3.648, 16.386], [2.568, 8.235, 5.419], [4.672, 3.801, 11.947], [8.727, 3.839, 7.048], [5.82, 2.607, 15.125], [7.039, 1.219, 9.677], [7.56, 3.459, 5.958], [9.83, 6.203, 10.473], [10.188, 4.301, 6.41], [3.039, 1.858, 11.259], [1.618, 2.688, 5.569], [0.97, 7.788, 8.772], [1.813, 6.39, 8.788], [9.435, 9.526, 16.074], [4.386, 8.223, 7.496], [5.489, 0.838, 11.752], [6.209, 0.022, 7.415], [9.864, 0.775, 9.789], [0.701, 8.116, 7.237], [10.209, 9.089, 5.218], [0.161, 4.906, 9.953], [3.134, 3.456, 11.632], [6.171, 10.5, 5.785], [0.667, 1.459, 7.675], [8.27, 5.979, 10.372], [6.284, 4.534, 10.036], [4.155, 7.459, 9.984], [5.818, 1.536, 5.323], [7.659, 10.104, 5.209], [1.819, 3.884, 7.925], [4.148, 8.184, 5.873], [5.887, 1.155, 8.524], [1.2, 8.951, 5.933], [4.926, 4.071, 5.77], [9.696, 1.158, 8.265], [5.078, 9.391, 5.283], [8.701, 2.191, 16.367], [6.199, 4.2, 11.653], [1.77, 10.483, 5.945], [5.759, 2.565, 7.734], [2.216, 7.329, 11.627], [4.225, 2.858, 23.285], [0.225, 9.862, 21.697], [6.619, 6.937, 17.703], [4.714, 4.498, 16.69], [2.77, 7.976, 18.268], [6.891, 8.108, 22.182], [1.272, 6.478, 17.968], [4.228, 6.357, 23.284], [3.082, 1.109, 23.707], [6.872, 1.245, 20.038], [5.524, 8.107, 23.654], [9.615, 10.373, 17.478], [0.227, 6.36, 21.696], [5.476, 9.861, 21.698], [2.825, 7.548, 16.343], [0.272, 4.608, 23.651], [8.001, 2.858, 21.893], [8.004, 6.359, 21.891], [0.289, 2.682, 19.611], [6.604, 8.11, 20.146], [9.459, 3.79, 14.358], [3.773, 6.289, 18.972], [5.68, 6.448, 19.419], [6.344, 4.627, 19.974], [1.817, 9.847, 18.143], [8.332, 4.609, 23.704], [0.1, 6.402, 19.58], [5.473, 2.86, 21.698], [3.083, 8.109, 23.706], [3.557, 10.797, 13.947], [1.425, 8.072, 20.026], [0.222, 2.857, 21.694], [9.477, 2.857, 23.281], [3.081, 4.609, 23.709], [1.432, 2.598, 18.02], [5.523, 4.607, 23.654], [9.48, 9.858, 23.285], [9.527, 0.958, 19.681], [9.476, 6.357, 23.282], [0.275, 1.11, 23.654], [0.955, 6.749, 15.909], [1.64, 4.609, 22.181], [2.753, 9.859, 21.894], [9.282, 4.155, 16.73], [5.476, 6.358, 21.697], [6.353, 10.53, 14.996], [1.532, 1.041, 20.07], [9.191, 5.604, 18.374], [8.334, 1.11, 23.709], [4.227, 9.859, 23.283], [6.89, 1.109, 22.183], [9.378, 6.264, 15.949], [0.164, 9.819, 19.368], [5.795, 9.938, 19.606], [2.205, 3.841, 12.876], [2.75, 2.859, 21.896], [2.754, 6.358, 21.894], [2.89, 1.173, 18.296], [5.523, 1.11, 23.656], [1.64, 1.108, 22.179], [0.975, 3.219, 14.284], [9.183, 3.18, 18.558], [8.002, 9.859, 21.9], [1.642, 8.108, 22.18], [4.38, 0.844, 19.617], [8.333, 8.106, 23.708], [0.274, 8.11, 23.652], [6.889, 4.608, 22.18], [9.539, 8.115, 18.956], [8.22, 1.343, 18.142], [5.505, 2.768, 19.592], [9.374, 10.454, 14.781], [4.598, 8.768, 18.483], [3.739, 3.061, 18.888], [7.378, 4.539, 15.988], [8.464, 5.632, 13.93], [4.747, 1.026, 15.074], [0.653, 8.959, 12.901], [2.737, 4.555, 17.677], [6.443, 2.73, 17.758], [10.218, 0.174, 11.79], [0.466, 1.567, 13.268], [1.086, 4.601, 19.985], [1.619, 10.539, 14.736], [4.032, 0.563, 16.762], [7.896, 1.578, 14.359], [5.862, 8.991, 16.48], [6.867, 10.279, 17.952], [8.452, 7.142, 17.519], [8.142, 8.541, 16.227], [1.214, 6.532, 13.975]]}, "run_times": ["melt and quench of 2 cells with the learned potential PET-MAD, 64 runs (164 atoms): 2,820 to 4,438 s each on 4 vCPUs (AMD EPYC, Intel Xeon).", "r²SCAN relaxation in VASP, 128 runs (164 atoms): 998 to 4,667 s each on 16 vCPUs (AMD EPYC, Intel Xeon).", "HSE06 single point in VASP, 4 runs (164 atoms): 1,735 to 1,908 s each on 16 vCPUs (AMD EPYC, Intel Xeon)."]}